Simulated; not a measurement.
{"material": "amorphous La₃₆Si₃₆B₂₈ oxynitride with 27% N", "family": "silicate glasses and oxynitrides", "design": {"base": "Si", "second": "B", "second_percent": 28, "third": "La", "third_percent": 36, "fourth": null, "fourth_percent": 0, "nitrogen": 27}, "nominal_atomic_percent": {"B": 11.29, "La": 14.52, "N": 16.11, "O": 43.57, "Si": 14.52}, "method": "One cell of this glass, which learned potentials quenched from the melt and DFT then relaxed. One cell's values scatter about the glass's. Springs kept the hot anions from pairing. So fast a quench leaves more disorder than a real glass has, and the composition may really crystallise or unmix. VASP then calculated the cells in r²SCAN+rVV10 at one k-point, without spin. A cell counts as relaxed if no force is over 0.15 eV/Å. A learned potential proposes how the ions follow a strain or a field, and directions in which it slides are pinned. That can leave one cell's modulus a fifth too high. The moduli are Voigt's averages, an upper bound. Neighbours are counted within 1.32 times the cation's usual distance to its three nearest anions, and their means are over the cations. The mean bond length averages each kind of bond's median. The formation energy is from the elements' crystals and molecules, whose runs had their own cutoff and k-meshes, with no correction. The electrons' responses are plain r²SCAN's. The spectrum is of independent electrons on a finer mesh, with the empty bands raised by HSE06's shift. Tauc's line is fitted where α is 30,000 to 200,000 per cm, and no gap is given where it ends well below the cells' lowest transitions. The index is at 633 nm, from ε∞ in a finite field, with that spectrum's dispersion.", "check_against_measurements": {"summary": "Against measurements on dense films and bulk glasses of oxides and oxynitrides, this method's mean error, and its root-mean-square error in a change, were: density 1% low and 5% (45 cases); Young's modulus 18% low and 21% (29 cases); index 1% high and 3% (34 cases); dielectric constant κ 3% low and 37% (76 cases); Tauc gap 13% low and 23% (31 cases, and 1 with no value). Over amorphous materials of all sorts, they were 1% high and 2% for 50 bond lengths, and 1% high and 13% for 53 coordination numbers. No formation energy or thermal conductivity was compared.", "properties": {"density": {"bar": "met", "least_change_taken_as_resolved": "12%"}, "Young's modulus": {"bar": "missed, with an error in a change of 21% (23% among films), against a bar of 11% and 64% for predicting no change", "least_change_taken_as_resolved": "26%"}, "refractive index": {"bar": "missed, with an error in a change of 4.1% among films, against a bar of 3.5% and 19% for predicting no change", "least_change_taken_as_resolved": "7%"}, "dielectric constant κ": {"bar": "missed, with an error in a change of 37% (45% among films), against a bar of 15% and 90% for predicting no change", "least_change_taken_as_resolved": "57%"}, "Tauc gap": {"bar": "missed, with an error in a change of 23%, against a bar of 9% and 39% for predicting no change", "least_change_taken_as_resolved": "26%"}, "mean bond length": {"bar": "missed, with an error in a change of 2.7% among films, against a bar of 2% and 22% for predicting no change", "least_change_taken_as_resolved": "4%"}, "mean coordination number": {"bar": "missed, with an error in a change of 13% (15% among films), against a bar of 10% and 69% for predicting no change", "least_change_taken_as_resolved": "17%"}}}, "atoms_in_the_cell": {"B": 11, "La": 15, "N": 16, "O": 45, "Si": 15}, "density_g_per_cm3": 4.164, "youngs_modulus_gpa": 76.344, "mean_coordination": 4.756, "mean_bond_length_angstrom": 2.105, "formation_energy_ev_per_atom": -2.644, "bulk_modulus_gpa": 62.484, "shear_modulus_gpa": 29.445, "failures": [], "structure_from_the_learned_potential": {"cubic_cell_side_angstrom": 11.266, "positions_angstrom": {"B": [[7.533, 1.306, 6.632], [0.658, 2.887, 9.852], [4.767, 5.855, 3.304], [8.426, 11.119, 0.75], [7.056, 3.48, 5.716], [2.629, 3.732, 8.835], [0.709, 9.368, 0.015], [6.796, 1.991, 2.234], [3.391, 5.438, 0.092], [3.244, 10.685, 6.15], [9.355, 4.391, 0.784]], "La": [[2.538, 10.323, 9.378], [7.898, 4.953, 3.172], [0.305, 5.484, 3.815], [4.287, 3.199, 3.739], [9.448, 0.165, 9.007], [4.734, 0.042, 1.117], [10.006, 1.706, 3.061], [6.435, 10.695, 4.852], [7.091, 6.593, 6.656], [9.788, 4.875, 8.86], [5.03, 1.99, 8.654], [3.131, 8.221, 4.06], [0.72, 6.352, 11.186], [1.304, 1.912, 6.512], [6.504, 6.01, 10.501]], "N": [[8.411, 4.011, 11.153], [9.043, 9.395, 9.589], [8.366, 0.164, 6.75], [1.88, 10.476, 5.456], [3.643, 4.527, 8.674], [6.357, 4.383, 5.119], [3.562, 5.562, 3.995], [0.836, 10.748, 11.027], [1.639, 6.099, 5.954], [8.011, 2.639, 6.233], [0.546, 1.795, 1.479], [1.791, 2.694, 8.95], [9.598, 0.472, 0.698], [4.02, 6.476, 10.812], [10.07, 4.893, 1.766], [8.112, 6.707, 8.741]], "O": [[9.839, 6.813, 10.633], [7.495, 1.714, 9.669], [0.343, 6.312, 8.473], [8.671, 11.243, 4.133], [4.271, 9.923, 5.7], [8.891, 5.025, 6.653], [9.672, 8.94, 3.149], [0.808, 7.876, 3.483], [4.209, 0.622, 10.112], [0.386, 10.537, 3.148], [1.814, 1.387, 3.871], [5.924, 1.301, 3.038], [10.403, 9.839, 5.801], [5.522, 6.597, 8.514], [9.922, 3.775, 4.555], [2.827, 7.149, 8.246], [10.636, 1.117, 5.335], [7.248, 10.692, 0.879], [5.703, 9.552, 2.91], [0.266, 4.11, 10.271], [5.348, 7.126, 3.566], [10.612, 3.172, 7.172], [3.142, 7.724, 1.8], [1.618, 3.718, 3.095], [0.514, 11.051, 7.734], [3.288, 0.341, 7.157], [0.093, 8.75, 1.131], [5.711, 7.76, 0.952], [6.497, 2.119, 0.876], [3.358, 2.018, 1.898], [4.312, 5.939, 6.497], [1.313, 8.476, 10.424], [1.032, 8.53, 7.131], [6.159, 1.189, 6.674], [9.283, 6.56, 4.327], [2.565, 4.633, 0.56], [11.12, 1.773, 10.141], [3.014, 3.628, 5.779], [3.038, 10.43, 2.986], [7.669, 7.538, 2.584], [3.991, 9.331, 11.062], [6.005, 3.74, 10.146], [5.449, 5.003, 2.479], [7.646, 8.519, 5.035], [7.861, 2.655, 2.737]], "Si": [[1.808, 11.024, 3.802], [11.238, 0.824, 0.275], [4.062, 7.898, 0.51], [9.483, 3.604, 6.108], [7.211, 2.838, 10.797], [6.149, 8.094, 2.475], [4.05, 6.079, 8.133], [1.386, 6.942, 7.421], [0.582, 9.956, 6.536], [9.518, 11.209, 5.526], [11.215, 9.013, 2.73], [8.647, 7.968, 3.888], [1.827, 2.301, 2.352], [9.062, 7.798, 9.589], [3.082, 5.268, 5.606]]}}, "structure_relaxed_by_dft": {"cubic_cell_side_angstrom": 11.247, "positions_angstrom": {"B": [[7.471, 1.311, 6.634], [0.67, 2.87, 9.852], [4.758, 5.841, 3.282], [8.412, 11.057, 0.735], [7.01, 3.482, 5.682], [2.613, 3.797, 8.802], [0.705, 9.321, 0.029], [6.786, 1.982, 2.225], [3.471, 5.332, 11.218], [3.214, 10.653, 6.134], [9.392, 4.428, 0.814]], "La": [[2.529, 10.234, 9.347], [7.858, 4.938, 3.102], [0.262, 5.47, 3.892], [4.254, 3.197, 3.708], [9.409, 0.196, 8.997], [4.684, 0.035, 1.099], [10.017, 1.679, 3.07], [6.388, 10.722, 4.823], [7.166, 6.604, 6.621], [9.842, 4.893, 8.861], [4.971, 2.018, 8.66], [3.121, 8.194, 4.058], [0.81, 6.287, 0.015], [1.282, 1.898, 6.524], [6.55, 6.058, 10.481]], "N": [[8.381, 4.078, 11.215], [9.164, 9.406, 9.68], [8.286, 0.153, 6.742], [1.842, 10.461, 5.444], [3.661, 4.548, 8.619], [6.365, 4.418, 5.068], [3.562, 5.553, 3.973], [0.864, 10.696, 11.014], [1.687, 6.142, 5.94], [7.956, 2.63, 6.218], [0.53, 1.778, 1.454], [1.78, 2.752, 8.916], [9.578, 0.449, 0.673], [4.001, 6.458, 10.734], [10.097, 4.932, 1.81], [8.18, 6.755, 8.74]], "O": [[9.919, 6.779, 10.628], [7.542, 1.785, 9.647], [0.451, 6.258, 8.476], [8.635, 11.214, 4.127], [4.235, 9.877, 5.69], [8.893, 4.996, 6.681], [9.639, 8.911, 3.166], [0.788, 7.853, 3.498], [4.163, 0.599, 10.083], [0.361, 10.52, 3.142], [1.765, 1.409, 3.85], [5.896, 1.301, 3.027], [10.341, 9.797, 5.826], [5.577, 6.604, 8.48], [9.927, 3.737, 4.589], [2.907, 7.222, 8.194], [10.595, 1.09, 5.356], [7.222, 10.651, 0.856], [5.641, 9.546, 2.883], [0.251, 4.067, 10.339], [5.333, 7.116, 3.548], [10.544, 3.098, 7.223], [3.076, 7.643, 1.767], [1.584, 3.75, 3.033], [0.489, 11.046, 7.732], [3.259, 0.338, 7.138], [0.071, 8.719, 1.142], [5.665, 7.72, 0.946], [6.492, 2.117, 0.864], [3.338, 2.009, 1.882], [4.351, 5.946, 6.464], [1.311, 8.412, 10.433], [1.023, 8.536, 7.16], [6.085, 1.211, 6.669], [9.16, 6.536, 4.368], [2.666, 4.49, 0.421], [11.129, 1.727, 10.094], [3.001, 3.629, 5.751], [3.021, 10.433, 2.978], [7.639, 7.544, 2.547], [3.961, 9.295, 11.054], [6.012, 3.787, 10.134], [5.44, 4.991, 2.441], [7.573, 8.543, 5.008], [7.865, 2.625, 2.735]], "Si": [[1.782, 11.02, 3.795], [11.219, 0.784, 0.261], [4.017, 7.841, 0.489], [9.439, 3.552, 6.132], [7.216, 2.882, 10.793], [6.112, 8.093, 2.457], [4.097, 6.1, 8.103], [1.443, 6.959, 7.42], [0.552, 9.945, 6.534], [9.457, 11.175, 5.536], [11.177, 8.988, 2.732], [8.582, 7.96, 3.88], [1.801, 2.32, 2.312], [9.141, 7.808, 9.625], [3.109, 5.275, 5.587]]}}, "run_times": ["melt and quench on the learned potential PET-MAD-S 1.6 (with VASP's single points, to correct its pressure), 6 runs (99 to 104 atoms): 6,737 to 10,168 s each on 4 vCPUs (AMD EPYC).", "r²SCAN+rVV10 relaxation in VASP, 6 runs (99 to 104 atoms): 853 to 2,289 s each on 16 vCPUs (AMD EPYC, Intel Xeon).", "r²SCAN response to a field in VASP, 4 runs (99 to 104 atoms): 2,055 to 4,153 s each on 16 vCPUs (AMD EPYC).", "r²SCAN+rVV10 force constants in VASP, 4 runs (99 to 104 atoms): 602 to 1,237 s each on 16 vCPUs (AMD EPYC, Intel Xeon).", "r²SCAN+rVV10 elastic constants in VASP, 6 runs (99 to 104 atoms): 1,343 to 2,002 s each on 16 vCPUs (AMD EPYC, Intel Xeon).", "HSE06 levels in VASP, 4 runs (99 to 104 atoms): 208 to 329 s each on 16 vCPUs (AMD EPYC, Intel Xeon).", "r²SCAN optical spectrum in VASP, 4 runs (99 to 104 atoms): 858 to 1,428 s each on 16 vCPUs (AMD EPYC).", "r²SCAN response to a field in VASP (again, by damped steps, as the Born charges had missed their sum rule) (104 atoms): 3,001 s on 16 vCPUs (AMD EPYC)."]}